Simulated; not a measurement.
{"formula": "NpRhIr2B2", "space_group": "Cmmm", "property": "relaxed structure and formation energy", "method": {"name": "r²SCAN", "program": "dft", "known_error": "On compounds of Pa to Cm in our tests, with or without rVV10, it missed over 50 measured formation enthalpies by 0.07 to 0.08 eV per atom and 147 volumes by 2.2% on average."}, "notes": ["A learned potential took the relaxation's first steps, and DFT finished it. No distortion of lower symmetry was looked for, except any that an order of spins or orbitals brings, so the crystal may be unstable against one.", "The values with spin–orbit coupling rest on a further run, with no atom moved and the spins started along c. All the others leave it out. With Pa to Cm we haven't tested the coupling's effect on the formation energy against measurement, and it can differ much between functionals and between programs.", "The hull is built from a list of measured and predicted phases of these elements, in the same method. Most of those were relaxed by a learned potential and then loosely by DFT, which in a few left the potential's cell as it was.", "In our tests the cohesive energies of 22 transition metals missed by 0.4 eV per atom on average, and a compound carries its elements' errors in proportion.", "In our tests the cohesive energies of Th to Cm missed by up to 1 eV per atom.", "The states at the Fermi level are averaged over about 0.1 eV.", "Our list of phases has no other structure of this formula, so none was compared.", "A partly filled 5f shell has several states in r²SCAN, and a calculation can end in one that is up to 0.1 eV per atom above the lowest, with another gap and another ranking of the magnetic orders. In our tests, r²SCAN's volumes for metals with moments on uranium, plutonium or americium ran from 6% too small to 15% too large.", "The moments on neptunium are the spins alone, without the orbital moment, which opposes the spin and is usually as large or larger. The real moments on neptunium, and their order, may be quite different, and in many such metals they vanish.", "Neptunium has no stable isotope, so this crystal is radioactive.", "DFT can miss strong correlation in the 5f bands of neptunium, so the real states at the Fermi level may be quite different.", "r²SCAN can give a metal moments that are too large, or that the real one lacks, and can choose the wrong order."], "caution": "Some of these results are doubtful; see the notes after them.", "structure": {"cell": {"a": 5.518, "b": 9.505, "c": 3.075}, "sites": [["Np", "2a", 0, 0, 0], ["Rh", "2c", 0.5, 0, 0.5], ["Ir", "4f", 0.25, 0.25, 0.5], ["B", "4i", 0, 0.3337, 0]], "relaxed_in": "r²SCAN", "before_relaxation": {"source": "a guess, made by putting other elements into another crystal's structure, and relaxing or resizing it with learned potentials", "space_group": "Cmmm", "cell": {"a": 5.466, "b": 9.471, "c": 3.139}, "sites": [["Np", "2a", 0, 0, 0], ["Rh", "2c", 0.5, 0, 0.5], ["Ir", "4f", 0.25, 0.25, 0.5], ["B", "4i", 0, 0.3325, 0]]}}, "values": {"formation_energy_eV_per_atom": -0.677, "energy_above_hull_meV_per_atom": 0, "cohesive_energy_eV_per_atom": 6.75, "band_gap_eV": 0.0, "states_at_fermi_level_per_eV_per_atom": 0.41, "unenhanced_sommerfeld_coefficient_mJ_per_K2_per_mol_of_atoms": 0.97, "density_g_per_cm3": 15.36, "volume_Å3_per_atom": 13.44, "magnetic_order": "ferromagnetic", "kind_of_order_is_decided_in_this_method": false, "net_moment_μB_per_formula_unit": 3.84, "formation_energy_with_spin_orbit_eV_per_atom": -0.655, "band_gap_with_spin_orbit_eV": 0.0, "states_at_fermi_level_with_spin_orbit_per_eV_per_atom": 0.43, "dimensions_of_bonding": 3, "is_polar": false, "nearest_neighbours_Å": {"Ir–B": 2.21, "Rh–B": 2.21, "Np–Np": 3.07}, "neighbours": {"Np": "2 Np at 3.07 Å, 8 Ir at 3.15 Å, 4 Rh at 3.16 Å and 6 B (2 at 3.17 and 4 at 3.18 Å)", "Rh": "4 B at 2.21 Å, 4 Ir at 2.75 Å, 2 Rh at 3.07 Å and 4 Np at 3.16 Å", "Ir": "4 B at 2.21 Å, 2 Rh at 2.75 Å, 4 Ir (2 at 2.76 and 2 at 3.07 Å) and 4 Np at 3.15 Å", "B": "2 Rh at 2.21 Å, 4 Ir at 2.21 Å and 3 Np (1 at 3.17 and 2 at 3.18 Å)"}, "lowest_mixture_of_other_formulas": [{"formula": "Np2Rh3Ir3B4", "space_group": "P2/m", "share_of_atoms": 0.667, "formation_energy_eV_per_atom": -0.68, "structure_is_by_analogy": true}, {"formula": "Np2Ir5B4", "space_group": "Fmmm", "share_of_atoms": 0.153, "formation_energy_eV_per_atom": -0.706, "structure_is_from": "OQMD"}, {"formula": "Np2Ir9B6", "space_group": "P6/mmm", "share_of_atoms": 0.118, "formation_energy_eV_per_atom": -0.574, "structure_is_from": "Alexandria"}, {"formula": "Np2Ir5B2", "space_group": "R-3m", "share_of_atoms": 0.062, "formation_energy_eV_per_atom": -0.708, "structure_is_by_analogy": true}], "energy_above_that_mixture_meV_per_atom": -4}, "notes_on_the_results": {"notes": ["The formation energy is relative to α-Np, fcc Rh, fcc Ir and α-rhombohedral B.", "The relaxed crystal is itself among the listed phases, one built by analogy with a form of CeRhIr₂B₂.", "The magnetic order is undecided, since the lowest states are too close to rank with confidence."]}, "run_times": {"relaxation_and_ground_state": ["The learned potential PET-OMat, first guess at the structure, which DFT may not use (6 atoms): 6 s on 4 vCPUs (AMD EPYC).", "r²SCAN single point, 10 runs (spin-polarised): from 22 s (6 atoms, 384 k-points, light settings) to 54 s (6 atoms, 1,092 k-points) on 4 vCPUs, summing to 6.0 min.", "r²SCAN single point, 6 runs (spin-polarised): from 14 s (12 atoms, 192 k-points, light settings) to 64 s (12 atoms, 540 k-points) on 16 vCPUs (AMD EPYC), summing to 3.0 min.", "r²SCAN relaxation, 4 runs (spin-polarised): from 56 s (12 atoms, 240 k-points, 7 steps) to 3.1 min (12 atoms, 540 k-points, 7 steps) on 16 vCPUs, summing to 7.2 min.", "r²SCAN single point with band energies (6 atoms, 1,080 k-points, bands at 412 k-points, spin-polarised): 28 s on 16 vCPUs (AMD EPYC).", "r²SCAN single point with density of states (6 atoms, 270 k-points, 2,160-point k-mesh for the density of states, spin-polarised): 11 s on 16 vCPUs (AMD EPYC).", "r²SCAN+SOC single point with density of states (6 atoms, 270 k-points, 2,160-point k-mesh for the density of states): 45 s on 16 vCPUs (AMD EPYC).", "Together these used 3.5 vCPU-hours."]}}